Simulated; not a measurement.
{"formula": "V2Ru3Ge2", "space_group": "R3m", "property": "band gap under pressure", "method": {"name": "r²SCAN, from cells of slightly less and more volume with the shape and atoms relaxed, at 0 K", "program": "dft", "known_error": "In our tests of r²SCAN on nine mostly stiff crystals without moments, the gap's dE/d ln V was on average 1.0 eV from the measured one and its dE/dP 7 meV per GPa, though a soft crystal's error per GPa can be many times that."}, "notes": ["The remaining notes are on the crystal's structure and ground state.", "In an intermetallic compound, boride, carbide or silicide of a transition metal, the gap in r²SCAN can be too wide as well as too narrow."], "caution": "Some of these results are doubtful; see the notes after them.", "values": {"gap_slope_with_pressure_meV_per_GPa": -4.0, "gap_slope_with_log_volume_eV": 0.91, "least_direct_gap_slope_with_log_volume_eV": 0.12, "hydrostatic_bulk_modulus_GPa": 229}, "structure": {"cell": {"a": 4.164, "c": 20.219}, "sites": [["V", "3a", 0, 0, 0], ["V", "3a", 0, 0, 0.4894], ["Ru", "3a", 0, 0, 0.1208], ["Ru", "3a", 0, 0, 0.6182], ["Ru", "3a", 0, 0, 0.87], ["Ge", "3a", 0, 0, 0.2539], ["Ge", "3a", 0, 0, 0.7401]], "relaxed_in": "r²SCAN", "starting_structure": "a calculated one from the Open Quantum Materials Database"}, "ground_state": {"method": "r²SCAN", "program": "dft", "energy_above_hull_meV_per_atom": 12, "band_gap_eV": 0.06, "magnetic_order": "none"}, "notes_on_the_results": {"notes": ["With 1% less and more volume (steps of 0.01 in ln V), and the shape and atoms relaxed, the pressure changes by +2.34 and −2.23 GPa, which is a bulk modulus of 229 GPa. Each 1% of volume changes a by 0.32% and c by 0.36%.", "The r²SCAN gap changes by −9 meV when squeezed and by +9 meV when stretched, so dE/d ln V is 0.91 eV and dE/dP is −4.0 meV per GPa.", "The least direct gap changes by −1 meV when squeezed and by +1 meV when stretched, so its dE/d ln V is 0.12 eV and its dE/dP is −0.5 meV per GPa.", "A slope of under 1 eV in the volume is within the method's error, so even its sign is unsure."]}, "run_times": {"this_property": ["r²SCAN relaxation in a fixed cell, 5 runs (7 atoms, 864 k-points): from 8 s (3 steps) to 23 s (5 steps) on 16 vCPUs (AMD EPYC), summing to 73 s.", "r²SCAN single point with band energies, 3 runs (7 atoms, 500 k-points, bands at 213 k-points): 26 to 28 s each on 4 vCPUs (AMD EPYC), summing to 80 s.", "Together these used 25 vCPU-minutes."]}}